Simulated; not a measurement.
{"formula": "La8PtAg2", "space_group": "C2/m", "property": "optical response and colour of a metal", "method": {"name": "r²SCAN", "program": "dft", "known_error": "In our tests on 21 metals, its reflectance near 633 nm missed the measured one by 4 percentage points in the median, but by 19 to 28 in copper, TiN and AuAl₂, and in an earlier test by 38 in VN."}, "notes": ["The spectrum is that of independent particles, without local fields or spin–orbit coupling. The free electrons' damping isn't calculated, but taken as 0.1 eV. The transitions between bands are smeared by 0.1 eV, and their lifetimes, which would smooth peaks and dips, are left out.", "A reflectance is a flat surface's at normal incidence, and the colour is that of its mirror reflection in daylight. They and ε are means over polarisations. The film is free-standing and has that mean ε, and the sunlight is AM1.5G. The sphere is far smaller than the wavelength, and a value for a range is a mean over photon energy.", "r²SCAN misplaces the f levels of La, so the transitions from or to them are unreliable.", "The lowest plasmon is taken as the first energy at which ε₁ rises through zero with an ε₂ under 2, or under 5 if that zero is sharp. The strongest peak of energy loss can lie far higher. Over 8 eV ε₁ often grazes zero, so the plasmon can be many eV wide, and another zero could have counted. Its energy hasn't been tested against measurement."], "values": {"unscreened_plasma_energy_of_free_electrons_eV": 2.24, "least_unscreened_plasma_energy_over_polarisations_eV": 2.01, "polarisation_of_plasmon_and_onset": "in the direction in which the crystal conducts best", "lowest_plasmon_eV": 11.12, "interband_onset_eV": null, "reflectance_percent": {"450 nm": 61, "550 nm": 68, "633 nm": 68, "650 nm": 68}, "permittivity_at_633_nm": {"ε1": -13, "ε2": 22}, "interband_ε2": {"0.5 eV": 90, "0.75 eV": 67, "1 eV": 52, "1.25 eV": 41, "1.5 eV": 34, "2 eV": 21, "3 eV": 7.8, "5 eV": 5.1}, "plasmonic_quality_−ε1/ε2_at_633_nm": 0.58, "colour_CIELAB": {"L*": 86, "a*": -2, "b*": 5, "C*": 6}, "sunlight_absorbed_by_an_opaque_piece_percent": 33, "daylight_through_a_10_nm_film_percent": 24, "width_of_hyperbolic_range_eV": 0.0, "absorption_of_a_small_sphere_in_water_um2_per_um3": {"400 to 700 nm": 21, "700 to 1350 nm": 3.7}, "mean_interband_ε2_from_800_to_2500_nm": 54}, "structure": {"cell": {"a": 19.214, "b": 5.406, "c": 7.053, "beta": 110.3}, "sites": [["La", "4i", 0.0898, 0, 0.4555], ["La", "4i", 0.1672, 0, 0.0151], ["La", "4i", 0.2956, 0, 0.6658], ["La", "4i", 0.4792, 0, 0.1997], ["Pt", "2a", 0, 0, 0], ["Ag", "4i", 0.3317, 0, 0.2677]], "relaxed_in": "r²SCAN", "starting_structure": "a calculated one from the Alexandria database"}, "ground_state": {"method": "r²SCAN", "program": "dft", "energy_above_hull_meV_per_atom": 35, "magnetic_order": "none"}, "notes_on_the_results": {"notes": ["The free electrons' plasma energy is 2.24 eV (2.6 at 11° from c, 2.1 along b and 2.0 at 31° from a). The plasmon is given for light polarised in the direction in which the crystal conducts best. With the transitions between bands, the lowest plasmon lies at 11.12 eV, where that polarisation's ε₁ rises through zero and ε₂, with the free electrons' part, is 0.60.", "For light polarised in the direction in which the crystal conducts best, the ε₂ of the transitions between bands is already over 1 at 0.3 eV, the lowest energy that is looked at, so no onset is given. A clear window, in which it stays under 1 just above the plasmon, is looked for only where the plasmon lies under 5 eV.", "At 633 nm, depending on the polarisation, the reflectance runs from 66 to 70%, a contrast of 4 points.", "The absorption of a small sphere of it in water has no strong, clear peak between 0.5 and 5 eV, but rises to 101 μm² per μm³ by 5 eV. The sphere's plasmon needs ε₁ near −3.5 and a small ε₂.", "From 0.3 eV, the lowest energy that is looked at, to 1.06 eV, ε₁ is negative for one polarisation and positive for another. But to count as hyperbolic it has to be larger in size than ε₂ in both, and no such range is 0.05 eV wide. Within that stretch it comes nearest at 0.32 eV, where ε is −25 + 148i at 9° from c and 33 + 130i nearly perpendicular to the bc plane."]}, "run_times": {"this_property": ["r²SCAN single point with independent-particle optics (11 atoms, 200 k-points, 100-point k-mesh for the optics, 268 bands, k·p interpolation between the k-points): 2.0 min on 16 vCPUs (Intel Xeon)."]}}